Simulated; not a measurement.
{"formula": "NaLiIrCl6", "space_group": "P-31c", "property": "band gap", "method": {"name": "HSE06, without phonons or spin–orbit coupling", "program": "The DFT code (and the DFT code for the ground state's spin–orbit coupling)", "known_error": "In our one test on a magnet of a 4d or 5d metal HSE06's gap was about 2 eV wider than the measured one, and in 44 magnetic insulators of 3d metals it missed by 0.7 eV on average."}, "notes": ["The least direct gap is taken within one spin.", "HSE06 with spin–orbit coupling isn't set up here for magnets.", "Spin–orbit coupling, which is left out, may change this gap.", "An atomic sphere holds only a third to three quarters of a 4d or 5d ion's spin.", "The remaining notes are on the crystal's structure and ground state.", "The ground state's two gaps alone don't show whether spin–orbit coupling has inverted the bands.", "Without a U, r²SCAN can turn an insulating oxide or halide with moments into a metal.", "The magnetic orders were compared without spin–orbit coupling, which is strong on Ir, and can change which is lowest.", "r²SCAN can give a metal moments that are too large, or that the real one lacks, and can choose the wrong order."], "caution": "The crystal's structure or ground state is in some doubt; see the notes after the results.", "values": {"band_gap_eV": 0.9, "gap_type": "indirect", "valence_top_at": "M", "conduction_bottom_at": "Γ", "least_direct_gap_eV": 1.19, "least_direct_gap_at": "Γ", "band_gap_with_spin_orbit_eV": null, "sizes_of_the_largest_moments_within_atomic_spheres_μB": {"Ir": 0.6}}, "structure": {"cell": {"a": 6.333, "c": 11.803}, "sites": [["Na", "2b", 0, 0, 0], ["Li", "2c", "1/3", "2/3", 0.25], ["Ir", "2d", "2/3", "1/3", 0.25], ["Cl", "12i", 0.0249, 0.3719, 0.637]], "relaxed_in": "r²SCAN", "starting_structure": "a calculated one from the Alexandria database"}, "ground_state": {"method": "r²SCAN", "program": "The DFT code, and the DFT code for spin–orbit coupling, in r²SCAN's locally collinear form", "energy_above_hull_meV_per_atom": 15, "band_gap_eV": 0.0, "band_gap_with_spin_orbit_eV": 0.31, "magnetic_order": "ferromagnetic", "kind_of_order_is_decided_in_this_method": false}, "notes_on_the_results": {"notes": ["Both edges belong to the minority spin.", "The structure was relaxed as a metal's, since r²SCAN leaves it no gap.", "The remaining notes are on the crystal's structure and ground state.", "The magnetic order is undecided, since the lowest states are too close to rank with confidence.", "The Ir ions lie on a symmetry axis and, by a rough count from the net moment, may have their d level partly filled. Uniform strains that split it led to no clearly lower state, but no run started from a Jahn–Teller distortion that alternates from ion to ion. So r²SCAN could have missed a gap that needs such a distortion, or an order of the orbitals or charges.", "Spin–orbit coupling takes the ground state's largest spin moment from 0.52 to 0.07 μB.", "The run with the coupling has a gap of 0.31 eV, and the ground state has none without it, where one under 0.05 eV counts as none.", "With spin–orbit coupling, Ir's spin density can point many ways within each atom, and r²SCAN has no unique form for that. The run with it takes the locally collinear form, which follows the spin's direction at each point. The gap and Ir's spin can depend strongly on that choice, and on the code. The projected form, which is the DFT code's default and takes only the spin along one axis, tends to give narrower gaps, and the multicollinear form wider ones. None is known to be the most accurate."]}, "run_times": {"this_property": ["HSE06 single point with band energies, 2 runs (18 atoms, 48 k-points, bands at 3 k-points, spin-polarised): 55 to 90 s each on 16 vCPUs.", "HSE06 single point with band energies (18 atoms, 48 k-points, bands at 3 k-points, spin-polarised): 71 s on 32 vCPUs (Intel Xeon).", "PBEsol+U single point, 6 runs (18 atoms, 12 k-points, spin-polarised): 9 to 24 s each on 4 vCPUs (Intel Xeon), summing to 93 s.", "PBEsol+U search for the lowest filling of the orbitals (18 atoms, 12 k-points, spin-polarised, light settings): 2.7 min on 4 vCPUs (Intel Xeon).", "Together these used 94 vCPU-minutes."]}}